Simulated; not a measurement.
{"series": "Wet etching by H₂O₂, as an oxidant, with 3 further water molecules: Ge–SiH₃, with OH or F on the centre", "what_changes": "the number of F groups on the centre", "about": "These values are gathered from the members' own records, and the series may have further members that aren't given here. A pair of members is compared in the methods that have both. The methods disagree on it if two put it in opposite orders, each by more than any stated margin, and it's otherwise too close to tell if one is within that margin. Signs are counted likewise. A percentage is null where the mean size is within the margin. Agreement between methods doesn't show that they're right.", "quantities": [{"quantity": "the free-energy barrier at 25 °C, in kJ/mol, as the largest rise from the separate reactants, their complex or an intermediate", "methods_and_checks": ["Each cluster is a free molecule, whose name gives the bond that breaks after a dash, or as atoms 1 and 2 of its SMILES, and one step's rate isn't a film's etch rate. The functionals' values are def2-TZVPD single points by PySCF 2.15.1, in SMD water unless another continuum is named, on B3LYP-D4's structures, which a learned potential proposed, and with B3LYP-D4's vibrations. Any CCSD(T) is Psi4 1.11's DLPNO, with MP2's correction to the basis limit and ωB97M-V's solvation. The separate reactants are the cluster alone, and the etchant with its waters, each at 1 mol/L but for water, which is pure. Every method's barrier is along the path whose top is the lowest found by ωB97M-V, though it may start from a minimum beside that path, and every method's highest free energy is on that same path, which needn't be the lowest by the other methods. These calculations missed their check against measurements. ωB97M-V's barriers are 13 kJ/mol (17%) off on average for molecules in water, and order 49 of 53 clearly different pairs rightly, but its differences are about as far off as the measured ones are large. Against films' etch rates it's 27 kJ/mol (30%) off for Si, Ge and their compounds, and 44 (54%) too low for metals' oxides. It orders only 24 of 35 clear pairs of films rightly, and wrongly makes nitride faster than silica in dilute HF, and Ge slower than Si in H₂O₂.", "In our oxidations by peroxides, ωB97M-V is on average 14 kJ/mol (about 12% of the barrier) above CCSD(T) at 100 highest saddles whose O–O is over 1.7 Å, by up to 49, but on average level with it at 292 shorter ones. So a barrier with a long O–O is probably too high, and its choice between two mechanisms with unlike O–O lengths is unreliable.", "The products' complex is the lowest oxidised form that was found, which may lie further steps beyond the last saddle."], "members": [{"member": "Ge(OH)₃–SiH₃", "note": "Oxidation in several steps.", "ωB97M-V": 97.3, "PBE0-D3(BJ)": 77.7, "r²SCAN-D4": 59.6, "LC-ωPBE-D3(BJ)": 118.6, "ωB97M-V in C-PCM": 103.7}, {"member": "Ge(OH)₂F–SiH₃", "note": "Oxidation in several steps.", "ωB97M-V": 95.5, "PBE0-D3(BJ)": 72.9, "r²SCAN-D4": 40.7, "LC-ωPBE-D3(BJ)": 106.5, "ωB97M-V in C-PCM": 97.0}, {"member": "Ge(OH)F₂–SiH₃", "note": "Oxidation in several steps.", "ωB97M-V": 96.6, "PBE0-D3(BJ)": 67.5, "r²SCAN-D4": 50.5, "LC-ωPBE-D3(BJ)": 107.5, "ωB97M-V in C-PCM": 89.5}, {"member": "GeF₃–SiH₃", "note": "Oxidation in several steps.", "ωB97M-V": 72.4, "PBE0-D3(BJ)": 50.4, "r²SCAN-D4": 28.3, "LC-ωPBE-D3(BJ)": 84.4, "ωB97M-V in C-PCM": 67.4}], "agreement": {"margin": 4.0, "all methods": {"on_each_member's_sign": {"agree": 4, "disagree": 0}, "on_each_pair's_order": {"agree": 3, "disagree": 1, "too_close_to_tell": 2}}, "PBE0-D3(BJ) against ωB97M-V": {"on_each_member's_sign": {"agree": 4, "disagree": 0}, "on_each_pair's_order": {"agree": 3, "disagree": 0, "too_close_to_tell": 3}, "mean_difference": -23.3, "mean_absolute_difference_as_percent_of_the_mean_size": 25.8, "mean_absolute_difference_in_changes_between_members_as_percent_of_their_mean_size": 38.4}, "r²SCAN-D4 against ωB97M-V": {"on_each_member's_sign": {"agree": 4, "disagree": 0}, "on_each_pair's_order": {"agree": 3, "disagree": 0, "too_close_to_tell": 3}, "mean_difference": -45.7, "mean_absolute_difference_as_percent_of_the_mean_size": 50.5, "mean_absolute_difference_in_changes_between_members_as_percent_of_their_mean_size": 70.3}, "LC-ωPBE-D3(BJ) against ωB97M-V": {"on_each_member's_sign": {"agree": 4, "disagree": 0}, "on_each_pair's_order": {"agree": 3, "disagree": 0, "too_close_to_tell": 3}, "mean_difference": 13.8, "mean_absolute_difference_as_percent_of_the_mean_size": 15.3, "mean_absolute_difference_in_changes_between_members_as_percent_of_their_mean_size": 42.5}, "ωB97M-V in C-PCM against ωB97M-V": {"on_each_member's_sign": {"agree": 4, "disagree": 0}, "on_each_pair's_order": {"agree": 3, "disagree": 0, "too_close_to_tell": 3}, "mean_difference": -1.05, "mean_absolute_difference_as_percent_of_the_mean_size": 5.5, "mean_absolute_difference_in_changes_between_members_as_percent_of_their_mean_size": 62.0}}}, {"quantity": "the path's highest free energy above the separate reactants at 25 °C, in kJ/mol", "methods_and_checks": ["Each cluster is a free molecule, whose name gives the bond that breaks after a dash, or as atoms 1 and 2 of its SMILES, and one step's rate isn't a film's etch rate. The functionals' values are def2-TZVPD single points by PySCF 2.15.1, in SMD water unless another continuum is named, on B3LYP-D4's structures, which a learned potential proposed, and with B3LYP-D4's vibrations. Any CCSD(T) is Psi4 1.11's DLPNO, with MP2's correction to the basis limit and ωB97M-V's solvation. The separate reactants are the cluster alone, and the etchant with its waters, each at 1 mol/L but for water, which is pure. Every method's barrier is along the path whose top is the lowest found by ωB97M-V, though it may start from a minimum beside that path, and every method's highest free energy is on that same path, which needn't be the lowest by the other methods. These calculations missed their check against measurements. ωB97M-V's barriers are 13 kJ/mol (17%) off on average for molecules in water, and order 49 of 53 clearly different pairs rightly, but its differences are about as far off as the measured ones are large. Against films' etch rates it's 27 kJ/mol (30%) off for Si, Ge and their compounds, and 44 (54%) too low for metals' oxides. It orders only 24 of 35 clear pairs of films rightly, and wrongly makes nitride faster than silica in dilute HF, and Ge slower than Si in H₂O₂.", "In our oxidations by peroxides, ωB97M-V is on average 14 kJ/mol (about 12% of the barrier) above CCSD(T) at 100 highest saddles whose O–O is over 1.7 Å, by up to 49, but on average level with it at 292 shorter ones. So a barrier with a long O–O is probably too high, and its choice between two mechanisms with unlike O–O lengths is unreliable.", "The products' complex is the lowest oxidised form that was found, which may lie further steps beyond the last saddle."], "members": [{"member": "Ge(OH)₃–SiH₃", "ωB97M-V": 78.0, "PBE0-D3(BJ)": 73.6, "r²SCAN-D4": 59.6, "LC-ωPBE-D3(BJ)": 118.6, "ωB97M-V in C-PCM": 76.7}, {"member": "Ge(OH)₂F–SiH₃", "ωB97M-V": 54.8, "PBE0-D3(BJ)": 47.7, "r²SCAN-D4": 35.7, "LC-ωPBE-D3(BJ)": 100.4, "ωB97M-V in C-PCM": 51.2}, {"member": "Ge(OH)F₂–SiH₃", "ωB97M-V": 43.8, "PBE0-D3(BJ)": 36.7, "r²SCAN-D4": 34.4, "LC-ωPBE-D3(BJ)": 87.0, "ωB97M-V in C-PCM": 38.7}, {"member": "GeF₃–SiH₃", "ωB97M-V": 27.8, "PBE0-D3(BJ)": 32.3, "r²SCAN-D4": 28.3, "LC-ωPBE-D3(BJ)": 53.2, "ωB97M-V in C-PCM": 25.1}], "agreement": {"margin": 4.0, "all methods": {"on_each_member's_sign": {"agree": 4, "disagree": 0}, "on_each_pair's_order": {"agree": 5, "disagree": 0, "too_close_to_tell": 1}}, "PBE0-D3(BJ) against ωB97M-V": {"on_each_member's_sign": {"agree": 4, "disagree": 0}, "on_each_pair's_order": {"agree": 6, "disagree": 0}, "mean_difference": -3.52, "mean_absolute_difference_as_percent_of_the_mean_size": 11.3, "mean_absolute_difference_in_changes_between_members_as_percent_of_their_mean_size": 23.2}, "r²SCAN-D4 against ωB97M-V": {"on_each_member's_sign": {"agree": 4, "disagree": 0}, "on_each_pair's_order": {"agree": 5, "disagree": 0, "too_close_to_tell": 1}, "mean_difference": -11.6, "mean_absolute_difference_as_percent_of_the_mean_size": 23.2, "mean_absolute_difference_in_changes_between_members_as_percent_of_their_mean_size": 42.0}, "LC-ωPBE-D3(BJ) against ωB97M-V": {"on_each_member's_sign": {"agree": 4, "disagree": 0}, "on_each_pair's_order": {"agree": 6, "disagree": 0}, "mean_difference": 38.7, "mean_absolute_difference_as_percent_of_the_mean_size": 75.7, "mean_absolute_difference_in_changes_between_members_as_percent_of_their_mean_size": 39.1}, "ωB97M-V in C-PCM against ωB97M-V": {"on_each_member's_sign": {"agree": 4, "disagree": 0}, "on_each_pair's_order": {"agree": 6, "disagree": 0}, "mean_difference": -3.17, "mean_absolute_difference_as_percent_of_the_mean_size": 6.2, "mean_absolute_difference_in_changes_between_members_as_percent_of_their_mean_size": 7.6}}}, {"quantity": "the free energy of the whole reaction with the neutral reagent, between separate molecules with no explicit water at 25 °C, in kJ/mol", "methods_and_checks": ["Each cluster is a free molecule, whose name gives the bond that breaks after a dash, or as atoms 1 and 2 of its SMILES, and one step's rate isn't a film's etch rate. The functionals' values are def2-TZVPD single points by PySCF 2.15.1, in SMD water unless another continuum is named, on B3LYP-D4's structures, which a learned potential proposed, and with B3LYP-D4's vibrations. Any CCSD(T) is Psi4 1.11's DLPNO, with MP2's correction to the basis limit and ωB97M-V's solvation. The separate reactants are the cluster alone, and the etchant with its waters, each at 1 mol/L but for water, which is pure.", "Against eight measured equilibria, ωB97M-V's net reactions are 28 kJ/mol (109%) too favourable for the four in which HF replaces a borate's OH, and 6 (47%) off on average for the rest."], "members": [{"member": "Ge(OH)₃–SiH₃", "ωB97M-V": -444.8, "PBE0-D3(BJ)": -425.0, "r²SCAN-D4": -436.9, "LC-ωPBE-D3(BJ)": -441.3, "CCSD(T)": -454.4, "ωB97M-V in C-PCM": -447.8}, {"member": "Ge(OH)₂F–SiH₃", "ωB97M-V": -431.0, "PBE0-D3(BJ)": -412.2, "r²SCAN-D4": -423.6, "LC-ωPBE-D3(BJ)": -428.2, "CCSD(T)": -441.6, "ωB97M-V in C-PCM": -433.4}, {"member": "Ge(OH)F₂–SiH₃", "ωB97M-V": -415.4, "PBE0-D3(BJ)": -397.9, "r²SCAN-D4": -409.7, "LC-ωPBE-D3(BJ)": -413.6, "CCSD(T)": -427.2, "ωB97M-V in C-PCM": -417.1}, {"member": "GeF₃–SiH₃", "ωB97M-V": -400.3, "PBE0-D3(BJ)": -384.4, "r²SCAN-D4": -396.6, "LC-ωPBE-D3(BJ)": -399.8, "CCSD(T)": -413.7, "ωB97M-V in C-PCM": -401.5}], "agreement": {"margin": 4.0, "all methods": {"on_each_member's_sign": {"agree": 4, "disagree": 0}, "on_each_pair's_order": {"agree": 6, "disagree": 0}}, "PBE0-D3(BJ) against ωB97M-V": {"on_each_member's_sign": {"agree": 4, "disagree": 0}, "on_each_pair's_order": {"agree": 6, "disagree": 0}, "mean_difference": 18.0, "mean_absolute_difference_as_percent_of_the_mean_size": 4.3, "mean_absolute_difference_in_changes_between_members_as_percent_of_their_mean_size": 8.7}, "r²SCAN-D4 against ωB97M-V": {"on_each_member's_sign": {"agree": 4, "disagree": 0}, "on_each_pair's_order": {"agree": 6, "disagree": 0}, "mean_difference": 6.17, "mean_absolute_difference_as_percent_of_the_mean_size": 1.5, "mean_absolute_difference_in_changes_between_members_as_percent_of_their_mean_size": 9.6}, "LC-ωPBE-D3(BJ) against ωB97M-V": {"on_each_member's_sign": {"agree": 4, "disagree": 0}, "on_each_pair's_order": {"agree": 6, "disagree": 0}, "mean_difference": 2.15, "mean_absolute_difference_as_percent_of_the_mean_size": 0.5, "mean_absolute_difference_in_changes_between_members_as_percent_of_their_mean_size": 6.7}, "CCSD(T) against ωB97M-V": {"on_each_member's_sign": {"agree": 4, "disagree": 0}, "on_each_pair's_order": {"agree": 6, "disagree": 0}, "mean_difference": -11.3, "mean_absolute_difference_as_percent_of_the_mean_size": 2.7, "mean_absolute_difference_in_changes_between_members_as_percent_of_their_mean_size": 8.5}, "ωB97M-V in C-PCM against ωB97M-V": {"on_each_member's_sign": {"agree": 4, "disagree": 0}, "on_each_pair's_order": {"agree": 6, "disagree": 0}, "mean_difference": -2.08, "mean_absolute_difference_as_percent_of_the_mean_size": 0.5, "mean_absolute_difference_in_changes_between_members_as_percent_of_their_mean_size": 4.1}}}]}